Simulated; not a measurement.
{"formula": "Mn3Ge", "space_group": "P6_3/mmc", "property": "dilute substitutional solute", "of": {"solute": "Ba"}, "method": {"name": "r²SCAN supercell, relaxed in a fixed cell and corrected for its strain", "program": "dft", "known_error": "In pure non-magnetic metals, plain r²SCAN missed 22 measured heats of solution by 0.13 eV on average and up to 0.5, 32 changes of volume by 0.6 Å³ and up to 3.8, with transition metals' the worst, and 18 bindings with a vacancy by 0.07 eV and up to 0.2, and all three heats at saturation were 0.3 to 0.7 eV too high; no compound was checked; no magnet was checked in this functional."}, "notes": ["One atom of Ba took the place of one of Mn or Ge in a ferrimagnetic supercell of 64 atoms that repeats every 10.3 Å, and the atoms were relaxed in the fixed cell. Each of three unlike sites was calculated.", "No site between the atoms was calculated. Each relaxation kept its starting symmetry, so a lower form with less would have been missed. Zero-point motion and the entropy of vibrations are left out.", "The remaining notes are on the crystal's structure and ground state.", "A real form can lie above another if it is made at high pressure or temperature. DFT can also misrank two forms, as r²SCAN puts rutile above anatase, and hcp Co above bcc.", "r²SCAN can give a metal moments that are too large, or that the real one lacks, and can choose the wrong order.", "r²SCAN's large moments on Mn made several metals' volumes over 5% too large in our tests."], "caution": "The crystal's structure or ground state is in some doubt; see the notes after the results.", "values": {"replaces": "Mn", "heat_of_solution_from_its_element_eV": 4.34, "chemical_potential_of_the_replaced_atom_for_that_heat_from_its_element_eV": -0.05, "heat_of_solution_at_saturation_eV": 5.76, "change_of_volume_Å3_per_solute_atom": 44.7}, "structure": {"cell": {"a": 5.35, "c": 4.41}, "sites": [["Mn", "6h", 0.8339, 0.6678, 0.25], ["Ge", "2c", "1/3", "2/3", 0.25]], "relaxed_in": "r²SCAN", "starting_structure": "a calculated one from the Materials Project"}, "ground_state": {"method": "r²SCAN", "program": "dft", "energy_above_hull_meV_per_atom": 36, "magnetic_order": "ferrimagnetic"}, "notes_on_the_results": {"notes": ["Its heat of solution on Mn is 4.34 eV, counted from bcc Ba (space group Im-3m). That is for the growth of the host that favours the solute most, with a chemical potential, counted from the element at 0 K, of −0.05 eV for Mn, in equilibrium with solid Mn₅Ge₂ from the Materials Project. It would be 4.81 eV on Mn and 5.14 eV on Ge, in the growth that favours each. At saturation the heat on Mn is 5.76 eV, with chemical potentials, counted from the elements at 0 K, of −1.42 eV for Ba and −0.05 eV for Mn, in equilibrium with solid Mn₄Ge from our own calculations and solid BaMn₂Ge₂ from the Materials Project. That heat depends on how stable solid Mn₄Ge really is, for which only a predicted structure was used. The higher that is, the less dissolves. The host lies 36 meV per atom above its competing phases, which set the chemical potentials. Its own atoms' are on average that much higher, and one element's may be several times that, which would shift the heats.", "Relaxing moves the nearest atoms: 8 Mn by between 0.10 Å inwards and 0.43 Å outwards; 4 Ge by 0.06 to 0.44 Å outwards. By the cell's stress and the host's bulk modulus, each atom of Ba would swell the crystal by 44.7 Å³, or 327% of a mean atom's volume. For the fixed cell's strain, 0.34 eV has been taken off its energy there. For so large a misfit, larger cells changed the heats by up to 0.2 eV in our tests. The Ba has next to no moment. It changes the crystal's net moment by −4.28 μB.", "The remaining notes are on the crystal's structure and ground state.", "Another structure of this formula, one from our own calculations in space group I4/mmm, lies 29 meV per atom below the crystal.", "A non-collinear magnetic order, of which none was calculated, is likely to be lower.", "In its magnetic order, a distortion strains the crystal by up to 0.6% and shifts atoms by up to 0.06 Å, which is averaged out in the structure that is given."]}, "run_times": {"this_property": ["Choice of a supercell: 2 s on 16 vCPUs (Intel Xeon).", "r²SCAN single point (8 atoms, 1,536 k-points, spin-polarised): 42 s on 4 vCPUs (Intel Xeon 6975P-C).", "r²SCAN single point, 4 runs (spin-polarised): from 21 s (8 atoms, 1,536 k-points) to 9.6 min (64 atoms, 192 k-points) on 16 vCPUs (AMD EPYC), summing to 18 min.", "r²SCAN single point (64 atoms, 192 k-points, spin-polarised): 6.3 min on 32 vCPUs (AMD EPYC).", "r²SCAN relaxation in a fixed cell, 6 runs (64 atoms, 3×3×3 k-mesh, spin-polarised): from 3.2 min (5 steps) to 7.5 min (10 steps) on 16 vCPUs (AMD EPYC), summing to 29 min.", "Together these used 16 vCPU-hours.", "Its runs, timed or not, include those on the perfect crystal, but not any shared ones behind its elements' energies and its competing phases."]}}